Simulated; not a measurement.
{"formula": "Rb3TiF7", "space_group": "P4/mbm", "property": "spin–orbit splittings at the band edges", "method": {"name": "r²SCAN with spin–orbit coupling", "program": "dft", "known_error": "In our tests on 11 semiconductors with no atom heavier than tellurium, r²SCAN's split-off energies were typically 5% under the measured ones (in Carrier and Wei, arXiv:cond-mat/0403409), while its gaps are usually too narrow, and its spin splittings have had only one test against measurement (Sakano et al., arXiv:1205.3005)."}, "notes": ["The bands, and so the gap, were made self-consistent with spin–orbit coupling, with no atom moved.", "The crystal has an inversion, which with time reversal keeps every level twofold, so no band's spins are split.", "The remaining notes are on the crystal's structure and ground state.", "The gap of a halide in r²SCAN is typically 25 to 35% too narrow, by our tests."], "structure": {"cell": {"a": 8.075, "c": 5.949}, "sites": [["Rb", "2a", 0, 0, 0], ["Rb", "4h", 0.1898, 0.6898, 0.5], ["Ti", "2d", 0, 0.5, 0], ["F", "2b", 0, 0, 0.5], ["F", "4g", 0.1636, 0.6636, 0], ["F", "8k", 0.3863, 0.8863, 0.2263]], "relaxed_in": "r²SCAN", "starting_structure": "a measured one from the Crystallography Open Database"}, "values": {"r²SCAN_gap_without_the_coupling_eV": 3.68, "r²SCAN_gap_with_the_coupling_eV": 3.66, "valence_top_at": "Γ", "conduction_bottom_at": "Γ", "valence_spin_splitting_meV": 0, "valence_spin_splitting_coefficient_α_eV_Å": 0, "conduction_spin_splitting_meV": 0, "conduction_spin_splitting_coefficient_α_eV_Å": 0}, "ground_state": {"method": "r²SCAN", "program": "dft", "energy_above_hull_meV_per_atom": 7, "magnetic_order": "none"}, "notes_on_the_results": {"notes": ["Without the coupling, neither edge is a threefold level that lies clear of the other bands, so no split-off energy is given."]}, "run_times": {"this_property": ["r²SCAN+SOC single point with band energies (22 atoms, 24 k-points, with a search for the band edges over many further k-points): 20 s on 16 vCPUs (AMD EPYC)."]}}